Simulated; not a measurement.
{"formula": "TlCu2Se2", "space_group": "I4/mmm", "property": "optical response and colour of a metal", "method": {"name": "r²SCAN", "program": "dft", "known_error": "In our tests on 21 metals, its reflectance near 633 nm missed the measured one by 4 percentage points in the median, but by 19 to 28 in copper, TiN and AuAl₂, and in an earlier test by 38 in VN."}, "notes": ["The spectrum is that of independent particles, without local fields or spin–orbit coupling. The free electrons' damping isn't calculated, but taken as 0.1 eV. The transitions between bands are smeared by 0.1 eV, and their lifetimes, which would smooth peaks and dips, are left out.", "A reflectance is a flat surface's at normal incidence, and the colour is that of its mirror reflection in daylight. They and ε are means over polarisations. The film is free-standing and has that mean ε, and the sunlight is AM1.5G. The sphere is far smaller than the wavelength, and a value for a range is a mean over photon energy.", "r²SCAN puts the filled d bands of Cu too high, so any transitions from them begin too low, in a true metal by some tenths of an eV.", "The lowest plasmon is taken as the first energy at which ε₁ rises through zero with an ε₂ under 2, or under 5 if that zero is sharp. The strongest peak of energy loss can lie far higher."], "structure": {"cell": {"a": 3.853, "c": 14.333}, "sites": [["Tl", "2a", 0, 0, 0], ["Cu", "4d", 0, 0.5, 0.25], ["Se", "4e", 0, 0, 0.3556]], "relaxed_in": "r²SCAN", "starting_structure": "a calculated one from the Materials Project"}, "values": {"unscreened_plasma_energy_of_free_electrons_eV": 3.04, "least_unscreened_plasma_energy_over_polarisations_eV": 1.9, "polarisation_of_plasmon_and_onset": "across c", "lowest_plasmon_eV": 1.39, "interband_onset_eV": null, "width_of_clear_window_above_plasmon_eV": 0.39, "reflectance_percent": {"450 nm": 30, "550 nm": 32, "633 nm": 28, "650 nm": 27}, "permittivity_at_633_nm": {"ε1": 10, "ε2": 3.3}, "interband_ε2": {"0.5 eV": 32, "0.75 eV": 10, "1 eV": 2.6, "1.25 eV": 0.78, "1.5 eV": 0.4, "2 eV": 3.8, "3 eV": 6.5, "5 eV": 3.8}, "colour_CIELAB": {"L*": 63, "a*": -3, "b*": 1, "C*": 4}, "sunlight_absorbed_by_an_opaque_piece_percent": 62, "daylight_through_a_10_nm_film_percent": 50, "width_of_hyperbolic_range_eV": 0.23, "absorption_of_a_small_sphere_in_water_um2_per_um3": {"400 to 700 nm": 8.4, "700 to 1350 nm": 13}, "mean_interband_ε2_from_800_to_2500_nm": 6.9}, "ground_state": {"method": "r²SCAN", "program": "dft", "energy_above_hull_meV_per_atom": 0, "magnetic_order": "none"}, "notes_on_the_results": {"notes": ["The free electrons' plasma energy is 3.04 eV (3.5 across c and 1.9 along c). The plasmon is given for light polarised across c, where the crystal conducts best. With the transitions between bands, the lowest plasmon lies at 1.39 eV, where that polarisation's ε₁ rises through zero and ε₂, with the free electrons' part, is 0.73. By axis, the lowest plasmons are: 1.39 eV across c and 1.05 eV (a zero at 0.31 eV is too damped) along c.", "Up to 8 eV, the mean ε₂ of the transitions between bands has local peaks of 13 at 3.6 eV and 9.9 at 6.1 eV. For light polarised across c, the ε₂ of the transitions between bands is already over 1 at 0.3 eV, the lowest energy that is looked at, so no onset is given. But it falls under 1 higher up. Counting only energies below 5 eV, it stays there longest from 1.12 eV, and that stretch ends at 1.77 eV. It stays under 1 from the plasmon up to 1.77 eV, which is a clear window of 0.39 eV.", "At 633 nm, depending on the polarisation, it reflects 26% across c and 34% along c, a contrast of 8 points.", "Between 0.5 and 5 eV, a small sphere of it in water absorbs with its most prominent peak at 1.23 eV, where its cross-section for each volume is 77 μm² per μm³ and ε is −3.4 + 1.2i for the polarisation that absorbs most. The sphere's plasmon needs ε₁ near −3.5 and a small ε₂.", "From 1.11 eV to 1.34 eV the crystal is hyperbolic: ε₁ is negative for one polarisation and positive for another, and in both larger in size than ε₂. The loss matters least at 1.25 eV, where ε is −2.9 + 1.1i across c and 4.4 + 1.6i along c. Its lower end is set by the positive ε₁, and just beyond it ε is 1.6 + 1.8i along c. Its upper end is set by the negative ε₁, and just beyond it ε is −0.70 + 0.80i across c."]}, "run_times": {"this_property": ["r²SCAN single point with independent-particle optics (5 atoms, 512 k-points, 31 empty bands): 4.2 min on 4 vCPUs (AMD EPYC)."]}}